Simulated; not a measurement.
{"formula": "Y4MgZn3", "space_group": "Pmmm", "property": "plasma frequency and Fermi velocity", "method": {"name": "r²SCAN", "program": "The DFT code and BoltzTraP2 26.3.1", "known_error": "In our tests on 28 metals, its plasma frequencies missed the measured ones by 13% in the median and were mostly too high, most of all in the magnets Fe and FeSn, at 1.7 and 2.6 times the measured."}, "notes": ["BoltzTraP2 interpolated the bands from 1235 irreducible k-points. The sums over the Fermi surface are at 300 K, without spin–orbit coupling. The plasma frequency is Drude's, unscreened. All electrons are taken to have one mean free path λ, which isn't calculated. Correlations that make electrons heavier are left out."], "values": {"plasma_frequency_eV": 3.68, "rms_fermi_velocity_1e5_m_per_s": 3.65, "resistivity_times_mean_free_path_1e-16_ohm_m2": 14.6, "lowest_plasma_frequency_eV": 3.47, "highest_plasma_frequency_eV": 3.9, "resistivity_times_mean_free_path_along_best_axis_1e-16_ohm_m2": 13.3, "resistivity_times_mean_free_path_along_worst_axis_1e-16_ohm_m2": 16.0}, "structure": {"cell": {"a": 3.631, "b": 5.124, "c": 10.224}, "sites": [["Y", "1a", 0, 0, 0], ["Y", "1c", 0, 0, 0.5], ["Y", "2r", 0, 0.5, 0.2627], ["Mg", "1f", 0.5, 0.5, 0], ["Zn", "1h", 0.5, 0.5, 0.5], ["Zn", "2s", 0.5, 0, 0.2418]], "relaxed_in": "r²SCAN", "starting_structure": "a calculated one from the Alexandria database"}, "ground_state": {"method": "r²SCAN", "program": "dft", "energy_above_hull_meV_per_atom": 16, "magnetic_order": "none"}, "notes_on_the_results": {"notes": ["The plasma frequency is 3.90 eV along a, 3.65 along c and 3.47 along b, with a root mean square of 3.68. On their own k-mesh, these sums have 0.93 states per eV and atom at the Fermi level.", "The resistivity times λ is 13.3 × 10⁻¹⁶ Ω m² along a, 14.8 along c and 16.0 along b, with a harmonic mean of 14.6."]}, "run_times": {"this_property": ["r²SCAN single point with band energies (8 atoms, 240 k-points, bands at 88 k-points): 18 s on 4 vCPUs (AMD EPYC).", "r²SCAN single point with band energies, 6 runs (8 atoms, 240 k-points): from 9 s (bands at 198 k-points) to 16 s (bands at 1,235 k-points) on 16 vCPUs (AMD EPYC), summing to 64 s.", "BoltzTraP2, band interpolation and Boltzmann transport, 4 runs (8 atoms, 8 bands): from 5 s (88 irreducible k-points) to 14 s (1,235 irreducible k-points) on 4 vCPUs (AMD EPYC), summing to 30 s.", "Together these used 20 vCPU-minutes."]}}